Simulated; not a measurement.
{"formula": "CsCrP2OS6", "space_group": "C2", "property": "magnetic ground state among collinear orders", "method": {"name": "r²SCAN+rVV10", "program": "dft", "known_error": "On insulators without a U in our tests, it told rightly whether a magnet has a net moment or is an antiferromagnet in 124 of 135, missed measured ordered moments by 0.4 μB on average, and gave an order to 9 of 22 that really have none. Its competing phases and elements may have used any of our builds. Put on one zero, their energies agreed within 0.13 meV per atom in nine of ten, but about one magnetic run in fifty ended in another state."}, "notes": ["The moments are spins alone, and a site's is that within a sphere whose radius is about 0.4 of its atom's shortest bond.", "A label such as S2 counts that element's sites, in the structure's order.", "Without a U, the gap in r²SCAN+rVV10 of a compound with moments on an open d shell can be several times too narrow."], "caution": "Some of these results are doubtful; see the notes after them.", "values": {"magnetic_order": "ferromagnetic", "kind_of_order_is_decided_in_this_method": false, "net_moment_μB_per_formula_unit": 3.0, "magnetisation_T": 0.13, "site_moments_μB": {"Cr": 2.74, "S2": -0.05}, "list_of_orders": [{"order": "spins opposed in none of the Cr–Cr pairs at 5.83 Å and all at 9.34 Å", "energy_meV_per_magnetic_atom": 0.0}, {"order": "parallel spins", "energy_meV_per_magnetic_atom": 0}, {"order": "spins opposed in all of the Cr–Cr pairs at 5.83 Å and all at 9.34 Å", "energy_meV_per_magnetic_atom": 0.3}, {"order": "spins opposed in all of the Cr–Cr pairs at 5.83 Å and none at 9.34 Å", "energy_meV_per_magnetic_atom": 0.3}]}, "structure": {"cell": {"a": 5.878, "b": 10.073, "c": 9.34, "beta": 97.39}, "sites": [["Cs", "2a", 0, 0, 0], ["Cr", "2b", 0, 0.3814, 0.5], ["P", "4c", 0.0397, 0.7288, 0.6573], ["O", "2b", 0, 0.6508, 0.5], ["S", "4c", 0.0416, 0.607, 0.1957], ["S", "4c", 0.1135, 0.2644, 0.3095], ["S", "4c", 0.1398, 0.9037, 0.3595]], "relaxed_in": "r²SCAN+rVV10", "starting_structure": "a calculated one from the Open Quantum Materials Database"}, "ground_state": {"method": "r²SCAN+rVV10", "program": "dft", "energy_above_hull_meV_per_atom": 184}, "notes_on_the_results": {"notes": ["By their coarse meshes of k-points, the list's energies can be several meV off.", "The crystal's relaxation moved far from the starting structure.", "The magnetic order is undecided, since the lowest states are too close to rank with confidence. One of them has opposed spins and no net moment, and the values are for another.", "This is the lowest state found from 11 collinear starts. The list's distances and energies, per Cr, are from rougher runs with fewer k-points, on the structure relaxed from parallel spins. With the full k-points, and relaxed only where that promised a gain, the best other state lies within 0.1 meV per Cr of it. In the rougher runs, an opposed order at +2.8 meV per Cr has a gap in r²SCAN+rVV10 that is 0.15 eV wider than parallel spins'. The list leaves out further states, from +2.8 up."]}}